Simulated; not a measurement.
{"formula": "FeSi2", "space_group": "P4/mmm", "property": "magnetic ground state among collinear orders", "method": {"name": "r²SCAN", "program": "dft", "known_error": "On metals of V to Ni other than oxides and halides in our tests, it told rightly whether a magnet has a net moment or is an antiferromagnet in 82 of 96, made strong magnets' net moments 14% too large on average, and gave moments to 13 of 22 that have no magnetic order."}, "notes": ["The moments are spins alone, and a site's is that within a sphere whose radius is about 0.4 of its atom's shortest bond.", "The polarisation is averaged over about 0.1 eV.", "Moments that are too large can reverse the polarisation's sign, as they do in iron.", "A real form can lie above another if it is made at high pressure or temperature. DFT can also misrank two forms, as r²SCAN puts rutile above anatase, and hcp Co above bcc.", "r²SCAN puts the magnetic metals Cr, Fe and Co too low in energy beside many of their compounds, so one that has been made can seem unstable, most of all where that element is among its competing phases.", "In our tests r²SCAN made most magnetic metals' net moments too large, a few by over half. A weak moment can be several times too large, and even a large one may not be real."], "caution": "Some of these results are doubtful; see the notes after them.", "values": {"magnetic_order": "ferromagnetic", "kind_of_order_is_decided_in_this_method": false, "net_moment_μB_per_formula_unit": 0.15, "magnetisation_T": 0.048, "site_moments_μB": {"Fe": 0.18}, "spin_polarisation_at_fermi_level_percent": 73, "list_of_orders": [{"order": "parallel spins", "energy_meV_per_magnetic_atom": 0}, {"order": "spins opposed in half of the Fe–Fe pairs at 2.68 Å and all at 3.79 Å", "energy_meV_per_magnetic_atom": 1.5}, {"order": "spins opposed in 1/4 of the Fe–Fe pairs at 2.68 Å and half at 3.79 Å", "energy_meV_per_magnetic_atom": 3.2}, {"order": "spins opposed in half of the Fe–Fe pairs at 2.68 Å and half at 3.79 Å", "energy_meV_per_magnetic_atom": 4.8}]}, "structure": {"cell": {"a": 2.684, "c": 5.102}, "sites": [["Fe", "1a", 0, 0, 0], ["Si", "2h", 0.5, 0.5, 0.2708]], "relaxed_in": "r²SCAN", "starting_structure": "a calculated one from the Materials Project"}, "ground_state": {"method": "r²SCAN", "program": "dft", "energy_above_hull_meV_per_atom": 71}, "notes_on_the_results": {"notes": ["By their coarse meshes of k-points, the list's energies can be several meV off.", "The crystal lies 71 meV per atom above another structure of this formula, a measured one (COD 2106045) in space group Cmce.", "The magnetic order is undecided, since the lowest states are too close to rank with confidence. The values are for one of them. DFT often gives a metal weak moments that the real one lacks, so this one's may not be real.", "No state is clearly lower than this one, of those found from 13 collinear starts. The list's distances and energies, per Fe, are from rougher runs with fewer k-points, on the structure relaxed from parallel spins. With the full k-points, and relaxed only where that promised a gain, the best other state lies 0.1 meV per Fe higher. The list leaves out the state without moments, which lies at +6.2."]}}